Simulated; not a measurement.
{"formula": "Tl2SnAs2O6", "space_group": "P-3m1", "property": "Bader charges", "method": {"name": "r²SCAN+rVV10, with Bader's analysis of the density", "program": "our DFT code", "known_error": "In our tests on over 100 crystals, our DFT code's and VASP's mean charges of an element differed by 0.01 e in the median, and by about 0.3 e at most, in perchlorates, where our DFT code's match a calculation with all the electrons."}, "notes": ["A Bader charge is not an oxidation state: in a salt it's usually smaller, and in an alloy it also counts how the atoms share the space.", "Our own script averages the atoms' charges, and gives any maximum of the density on a bond between two like atoms of a non-metal or metalloid to those atoms.", "The values leave out spin–orbit coupling.", "The remaining notes are on the crystal's structure and ground state.", "The gap in r²SCAN+rVV10 is typically 20 to 30% too narrow, by our tests.", "With spin–orbit coupling a gap in r²SCAN+rVV10 is usually too narrow, so it needn't be nearer the real one than the gap without."], "structure": {"cell": {"a": 5.566, "c": 6.802}, "sites": [["Tl", "2d", "1/3", "2/3", 0.3806], ["Sn", "1a", 0, 0, 0], ["As", "2d", "1/3", "2/3", 0.9332], ["O", "6i", 0.171, 0.829, 0.8125]], "relaxed_in": "r²SCAN+rVV10", "starting_structure": "a calculated one, made by putting other elements into a structure from the Materials Project or the Crystallography Open Database and relaxing it with the learned potential PET-OMat"}, "values": {"mean_charges_e": {"Tl": 0.74, "Sn": 2.57, "As": 1.73, "O": -1.25}, "mean_basin_volumes_Å3": {"Tl": 28.7, "Sn": 9.9, "As": 12.8, "O": 14.4}}, "ground_state": {"method": "r²SCAN+rVV10", "program": "our DFT code", "energy_above_hull_meV_per_atom": 17, "magnetic_order": "none"}, "run_times": {"this_property": ["Our DFT code, r²SCAN+rVV10 single point with Bader charges (11 atoms, 288 k-points): 10 s on 4 vCPUs (AMD EPYC)."]}}